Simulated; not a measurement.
{"formula": "SeS2", "space_group": "C2", "property": "phonon spectrum", "method": {"name": "harmonic phonons by finite displacements in r²SCAN+rVV10", "program": "Our DFT code for the forces and phonopy 4.13 for the interpolation, with our own scripts for the force constants and sums", "known_error": "In our tests of r²SCAN, 11 of 136 crystals with a measured structure had an imaginary mode, and in 7 crystals whose lowest mode was at 20i to 73i cm⁻¹, VASP's lay within 9 cm⁻¹ of it."}, "notes": ["The force constants are from frozen waves at 9 distinct wavevectors, on a superlattice that is at least 10 Å across.", "The LO–TO splitting is from Born charges and ε∞ found by perturbation theory in our DFT code with r²SCAN.", "The optical frequencies at Γ are without the shift of the longitudinal modes.", "The zone's boundary is listed only where a wave doubles the cell.", "The dispersion's lines are in the reciprocal axes of the conventional cell, and run from Γ up to the wave that doubles the primitive cell. A point with * is interpolated, which is least sure for the lowest branches, and can make a real mode imaginary. At ζ = 0 the longitudinal modes have their shift for that direction.", "A negative frequency is an imaginary one.", "Wavevectors q are in the reciprocal axes of the conventional cell. After ≡ comes the shortest equivalent one.", "The remaining notes are on the crystal's structure and ground state.", "Another structure of this formula, one from Alexandria in space group P1, lies 19 meV per atom below the crystal.", "The gap in r²SCAN+rVV10 is typically 20 to 30% too narrow, by our tests."], "caution": "Some of these results are doubtful; see the notes after them.", "structure": {"cell": {"a": 5.325, "b": 7.829, "c": 4.545, "beta": 121.3}, "sites": [["Se", "2a", 0, 0, 0], ["S", "4c", 0.1609, 0.8219, 0.4402]], "relaxed_in": "r²SCAN+rVV10", "starting_structure": "a calculated one from the Alexandria database"}, "values": {"has_imaginary_modes": true, "most_imaginary_frequency_cm-1": -13, "most_imaginary_at": "q = (1/2, 1/2, 0)", "highest_frequency_cm-1": 462, "optical_frequencies_at_gamma_cm-1": [56, 190, 192, 314, 387, 460], "highest_longitudinal_frequency_at_gamma_cm-1": 461, "frequencies_at_zone_boundary_cm-1": {"q = (1/2, 1/2, 0)": [-13, 32, 58, 80, 179, 188, 318, 392, 462], "q = (1, 0, 0) ≡ (0, 1, 0)": [11, 54, 57, 68, 177, 183, 324, 397, 458], "q = (1, 0, 1/2) ≡ (0, 1, 1/2)": [40, 58, 75, 98, 163, 192, 297, 370, 449], "q = (1/2, 1/2, 1/2)": [48, 66, 78, 124, 156, 192, 298, 377, 452], "q = (0, 0, 1/2)": [57, 69, 76, 117, 156, 187, 303, 380, 451]}, "dispersion_cm-1": {"(ζ, 0, 0)": {"ζ = 0": [0, 0, 0, 57, 190, 192, 315, 387, 460], "ζ = 1/4*": [12, 29, 38, 62, 185, 192, 316, 389, 461], "ζ = 1/2*": [-11, 46, 52, 77, 179, 189, 319, 392, 462], "ζ = 7/12*": [-12, 49, 56, 77, 179, 187, 320, 394, 461], "ζ = 3/4*": [5, 53, 59, 71, 180, 183, 322, 396, 460], "ζ = 1": [11, 54, 57, 68, 177, 183, 324, 397, 458]}, "(0, ζ, 0)": {"ζ = 0": [0, 0, 0, 56, 190, 192, 314, 388, 461], "ζ = 1/12*": [-1, 7, 9, 56, 190, 192, 314, 388, 461], "ζ = 1/4*": [6, 20, 27, 56, 189, 190, 315, 389, 461], "ζ = 1/2*": [10, 37, 49, 57, 185, 186, 319, 392, 460], "ζ = 3/4*": [11, 49, 58, 63, 180, 184, 322, 396, 459], "ζ = 1": [11, 54, 57, 68, 177, 183, 324, 397, 458]}, "(0, 0, ζ)": {"ζ = 0": [0, 0, 0, 57, 190, 192, 316, 387, 460], "ζ = 1/8*": [12, 19, 52, 64, 175, 200, 315, 386, 458], "ζ = 1/4*": [30, 38, 72, 98, 157, 200, 312, 382, 454], "ζ = 3/8*": [48, 58, 78, 118, 150, 193, 307, 380, 451], "ζ = 1/2": [57, 69, 76, 117, 156, 187, 303, 380, 451]}}, "density_of_states": {"bin_width_cm-1": 25, "percent_of_modes": [2, 12, 16, 8, 6, 2, 7, 11, 2, 0, 0, 1, 10, 0, 1, 10, 0, 0, 11], "percent_imaginary": 0.2}, "mean_frequency_cm-1": null, "zero_point_energy_meV_per_atom": null, "vibrational_entropy_J_per_K_mol_atoms": null, "isochoric_heat_capacity_J_per_K_mol_atoms": null}, "ground_state": {"method": "r²SCAN+rVV10", "program": "our DFT code", "energy_above_hull_meV_per_atom": 65, "magnetic_order": "none"}, "notes_on_the_results": {"notes": ["There are imaginary modes at 1 of the 9 wavevectors that were calculated. The lowest calculated mode is 13i cm⁻¹ at q = (1/2, 1/2, 0). It has 54% of its kinetic energy on Se and 46% on S. So the crystal would probably distort at 0 K, unless zero-point motion prevents it. Heat can make such a structure stable, which harmonic phonons can't show.", "The sums over the modes don't count as values, since they need every mode to be real. With every imaginary mode, which is 0.2% of all, taken as a real one of the same size, the sums over the zone give a mean frequency of 195 cm⁻¹, a zero-point energy of 36.3 meV per atom, and at 298 K an entropy of 36.5 and a heat capacity of 22.5 J/(K·mol of atoms). The lowest gap in the spectrum runs from 125 to 144 cm⁻¹."]}, "run_times": {"this_property": ["Our DFT code, r²SCAN+rVV10 single point, 47 runs: from 11 s (3 atoms, 384 k-points) to 24 s (6 atoms, 192 k-points) on 4 vCPUs (AMD EPYC), summing to 14 min.", "Our DFT code, r²SCAN+rVV10 single point, 19 runs (12 atoms, 96 k-points): 9 to 16 s each on 16 vCPUs (AMD EPYC), summing to 4.1 min.", "Our DFT code, r²SCAN DFPT permittivity and Born charges with their ground state (3 atoms, 180 k-points, 600-point k-mesh for the density and further k-points of its own for the field's response): 60 s on 4 vCPUs (AMD EPYC).", "phonopy, phonon spectrum and thermal properties from given force constants (3 atoms): 3 s on 4 vCPUs (AMD EPYC).", "phonopy, phonon density of states from given force constants (3 atoms): 2 s on 4 vCPUs (AMD EPYC).", "phonopy, phonon dispersion from given force constants (3 atoms): 2 s on 4 vCPUs (AMD EPYC).", "Together these used 2.1 vCPU-hours."]}}